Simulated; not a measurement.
{"formula": "CaZrP2", "space_group": "R-3m", "property": "orbital make-up of the electronic states", "method": {"name": "r²SCAN, with Löwdin's projections of the states", "program": "our DFT code", "known_error": "In our tests on 61 crystals, our DFT code and VASP agreed within 0.05 eV on a centre and 1 point on a share nine times in ten, but another choice of orbitals often changes a share by 10 to 60% of itself, and typically moves a centre by 0.1 eV, or by 0.3 for an early metal's d and 0.7 for a metal's p."}, "notes": ["Our DFT code projects the states on free atoms' orbitals, made orthogonal by Löwdin's method, and our own script averages over energy, so counts and shares are approximate.", "A shell's centre is the mean energy of the middle 80% of its filled states, over all its element's atoms, and its marks are the means around their 10% and 90% points. Its count includes its share of the bonds, so a formally empty shell has one too.", "Energies are from the Fermi level, and states are counted down to −17 eV. A shell may have gaps between its marks, so its centre is a mean and needn't be a level. Weight in a distant band can pull a mark far out, and the centre too.", "Densities of states are of both spins, and are converged to about 5%, except beside narrow peaks and in dips. Those at the Fermi level are averaged over about 0.1 eV, so beside a steep edge they take in its tail.", "The rest of the states lies in shells that aren't named, such as most elements' outer s, or in no orbital, as between the atoms. Most metals' empty p shells aren't projected on, so their neighbours' counts and shares take in part of that weight.", "The empty d shell of Ca is projected on for the shares, and not for the counts.", "The d shell of Ca is wide enough to take in part of the neighbours' states, so its weight at the Fermi level can be too high."], "values": {"filled_shells": {"Zr 4d": {"electrons_per_atom": 2.8, "centre_eV": null, "lower_mark_eV": null, "upper_mark_eV": -1.4}, "P 3p": {"electrons_per_atom": 4.3, "centre_eV": -2.41, "lower_mark_eV": -3.9, "upper_mark_eV": -1.0}}, "states_at_the_fermi_level_per_eV_per_atom": 0.11, "mean_states_per_eV_per_atom_in_ranges_from_the_fermi_level": {"−1.5 to 0 eV": 0.42, "−0.3 to 0 eV": 0.11, "0 to 0.3 eV": 0.11, "0 to 1.5 eV": 0.3}, "shares_at_the_fermi_level_percent": {"P 3p": 45, "Zr 4d": 35, "Ca 3d": 16, "the rest": 4}, "states_at_the_fermi_level_per_eV_per_atom_of_its_element": {"Ca 3d": 0.069, "Zr 4d": 0.15, "P 3p": 0.099}}, "structure": {"cell": {"a": 3.859, "c": 19.819}, "sites": [["Ca", "3a", 0, 0, 0], ["Zr", "3b", 0, 0, 0.5], ["P", "6c", 0, 0, 0.2415]], "relaxed_in": "r²SCAN", "starting_structure": "a calculated one, made by putting other elements into a structure from the Materials Project or the Crystallography Open Database and relaxing it with the learned potential PET-OMat"}, "ground_state": {"method": "r²SCAN", "program": "our DFT code", "energy_above_hull_meV_per_atom": 0, "magnetic_order": "none"}, "notes_on_the_results": {"notes": ["Part of Zr 4d lies far down, among the s bands, which pull its lower mark down to −8.1 eV, and can pull its centre too, which comes out at −3.04 eV, so neither is given as a value.", "Within 1.5 eV of the Fermi level the density of states, per eV and atom and averaged over about 0.1 eV, is highest (0.83) at −1.20 eV. Within 1.5 eV of the Fermi level it is lowest (0.10) at −0.05 eV."]}, "run_times": {"this_property": ["Our DFT code, r²SCAN single point with density of states, 2 runs (4 atoms, 11×11×11 k-mesh, 20×20×20 k-mesh for the density of states): 11 to 12 s each on 16 vCPUs (AMD EPYC).", "Of these, the runs added for the analysis of the shells (methods run: r²SCAN) used 3.2 vCPU-minutes.", "Of these, the runs added for the analysis of the Fermi level (methods run: r²SCAN) used 2.9 vCPU-minutes.", "A calculation may also rest on runs that weren't added for it."]}}